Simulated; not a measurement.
{"formula": "ThSiTe", "space_group": "I4/mmm", "property": "orbital make-up of the electronic states", "method": {"name": "r²SCAN+rVV10, with Löwdin's projections of the states", "program": "our DFT code", "known_error": "In our tests on 61 crystals, our DFT code and VASP agreed within 0.05 eV on a centre and 1 point on a share nine times in ten, but another choice of orbitals often changes a share by 10 to 60% of itself, and typically moves a centre by 0.1 eV, or by 0.3 for an early metal's d and 0.7 for a metal's p."}, "notes": ["Our DFT code projects the states on free atoms' orbitals, made orthogonal by Löwdin's method, and our own script averages over energy, so counts and shares are approximate.", "A shell's centre is the mean energy of the middle 80% of its filled states, over all its element's atoms, and its marks are the means around their 10% and 90% points. Its count includes its share of the bonds, so a formally empty shell has one too.", "Energies are from the Fermi level, and states are counted down to −12 eV, or −17 for Th 6d, Si 3p, Te 5s and Te 5p. A shell may have gaps between its marks, so its centre is a mean and needn't be a level. Weight in a distant band can pull a mark far out, and the centre too.", "Densities of states are of both spins, and are converged to about 5%, except beside narrow peaks and in dips. Those at the Fermi level are averaged over about 0.1 eV, so beside a steep edge they take in its tail.", "The rest of the states lies in shells that aren't named, such as most elements' outer s, or in no orbital, as between the atoms. Most metals' empty p shells aren't projected on, so their neighbours' counts and shares take in part of that weight.", "The d shell of Th is wide enough to take in part of the neighbours' states, so its weight in the filled states and at the Fermi level can be too high.", "The f shell of Th is empty in the free atom, so its count is mixed in from other states, and its weight in the filled states and at the Fermi level depends much on the projection.", "These states are calculated without spin–orbit coupling, which would split Te 5p, Th 5f and Th 6d.", "The remaining notes are on the crystal's structure and ground state.", "A real form can lie above another if it is made at high pressure or temperature. DFT can also misrank two forms, as r²SCAN puts rutile above anatase, and hcp Co above bcc."], "caution": "The crystal's structure or ground state is in some doubt; see the notes after the results.", "values": {"filled_shells": {"Th 6d": {"electrons_per_atom": 2.8, "centre_eV": null, "lower_mark_eV": null, "upper_mark_eV": -1.1}, "Th 5f": {"electrons_per_atom": 0.6, "centre_eV": -1.8, "lower_mark_eV": -5.0, "upper_mark_eV": -0.4}, "Si 3p": {"electrons_per_atom": 2.6, "centre_eV": -2.17, "lower_mark_eV": -5.8, "upper_mark_eV": -0.7}, "Te 5s": {"electrons_per_atom": 1.6, "centre_eV": -11.31, "lower_mark_eV": -11.9, "upper_mark_eV": -9.7}, "Te 5p": {"electrons_per_atom": 4.3, "centre_eV": -3.02, "lower_mark_eV": -4.7, "upper_mark_eV": -1.3}}, "states_at_the_fermi_level_per_eV_per_atom": 0.2, "mean_states_per_eV_per_atom_in_ranges_from_the_fermi_level": {"−1.5 to 0 eV": 0.59, "−0.3 to 0 eV": 0.17, "0 to 0.3 eV": 0.23, "0 to 1.5 eV": 0.38}, "shares_at_the_fermi_level_percent": {"Si 3p": 43, "Th 5f": 20, "Te 5p": 18, "Th 6d": 12, "Te 5s": 1, "the rest": 6}, "states_at_the_fermi_level_per_eV_per_atom_of_its_element": {"Th 6d": 0.074, "Th 5f": 0.12, "Si 3p": 0.26, "Te 5s": 0.003, "Te 5p": 0.11}}, "structure": {"cell": {"a": 4.155, "c": 18.462}, "sites": [["Th", "4e", 0, 0, 0.1206], ["Si", "4c", 0, 0.5, 0], ["Te", "4e", 0, 0, 0.3109]], "relaxed_in": "r²SCAN+rVV10", "starting_structure": "a calculated one from the Materials Project"}, "ground_state": {"method": "r²SCAN+rVV10", "program": "our DFT code", "energy_above_hull_meV_per_atom": 30, "magnetic_order": "none"}, "notes_on_the_results": {"notes": ["Part of Th 6d lies far down, among the s bands, which pull its lower mark down to −8.7 eV, and can pull its centre too, which comes out at −3.18 eV, so neither is given as a value.", "Within 1.5 eV of the Fermi level the density of states, per eV and atom and averaged over about 0.1 eV, is highest (1.17) at −1.35 eV. It stays above half of that from −1.58 to −0.88 eV, which reaches beyond those 1.5 eV. Within 1.5 eV of the Fermi level it is lowest (0.13) at −0.05 eV.", "The remaining notes are on the crystal's structure and ground state.", "The crystal lies 30 meV per atom above another structure of this formula, one from our own calculations in space group Imm2."]}, "run_times": {"this_property": ["Our DFT code, r²SCAN+rVV10 single point with density of states (6 atoms, 9×9×9 k-mesh, 16×16×16 k-mesh for the density of states): 22 s on 16 vCPUs (AMD EPYC)."]}}